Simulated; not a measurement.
{"fragment": "AlHBr", "formula": "AlHBr", "face": "W(110)", "about": "Part of a network of reactions for the thermal atomic layer deposition of W on itself. The slab was cut from the crystal at rev-vdW-DF2's lattice (a = 3.172 Å), and is 6.7 Å thick, with its lowest 50% of atoms held. In rev-vdW-DF2's tests of this slab with Cl, CO and an adatom, a finer k-mesh than the energies' moved an energy of adsorption by up to 0.04 eV (2.1%), a wider cell (where the site was the same) by 0.010 eV (0.5%), and more held layers by 0.02 eV (0.8%), where the percentages are of those energies' mean size.", "method": "Plane-wave PAW DFT. rev-vdW-DF2 made the structures and vibrations, from starts that learned potentials proposed, and r²SCAN+rVV10, optB88-vdW and RPBE are single points on those structures. optB88-vdW is close kin to rev-vdW-DF2, so their agreement shows little, and RPBE has no dispersion, so it binds large fragments too weakly. A star marks what is adsorbed. Each fragment is alone in its cell on a clean face, where a film that grows is crowded and rough. Energies are electronic, with no zero-point energy unless they say so. The slab is W64, with its lowest 32 atoms held, in a cell of 1.14 nm² by 25 Å, with a dipole correction. Its k-mesh is 3×3 for structures and 3×3 for energies, which are extrapolated from a Gaussian smearing of 0.2 eV. Each energy had a search for lower electronic states. rev-vdW-DF2's also tested for a magnet, and the other methods have spin only where it found one. Free molecules and solids were relaxed in rev-vdW-DF2 too, in cells and meshes of their own, and each method has one cutoff for them and the slab. Atoms count as bonded within 1.22 times the sum of their covalent radii plus 0.1 Å, and hollows of different stacking aren't told apart. Wavenumbers are with the slab held still, so by the reduced mass the stretch of a bond to one of its atoms is too low, by up to about half where that atom is much the lighter.", "search": "The learned potential PET-MAD relaxed 40 starts, which were made by docking it at random sites. It then tried 16 changes to the lowest. Another learned potential relaxed 96 more starts. DFT relaxed 5 of the proposed structures.", "known_errors": ["Against 9 binding energies of H, O and small molecules on Ru, Rh and Ir, derived from measurements, the mean absolute error was 0.33 eV (29% of the mean size) in rev-vdW-DF2, 0.49 (43%) in r²SCAN+rVV10, 0.33 (29%) in optB88-vdW and 0.29 (25%) in RPBE. In rev-vdW-DF2, all of them were too strong. RPBE's error is mostly that of NH₃ and two alkanes, which it binds too weakly or not at all. In rev-vdW-DF2, 7 differences between them of over 0.2 eV (0.61 on average) were 25% off, and 100% had the right sign. So rev-vdW-DF2 missed our pass mark (0.2 eV and 25%, with differences under 50% off and 85% right in sign). Trends between faces are barely tested. No measured case had a halogen, a precursor or a large ligand, or was on Mo or a compound.", "In all 26 whole reactions that were checked against tabulated enthalpies (of metal halides, carbonyls and RuO₄), all four methods put the way from the gaseous precursor to the film too far uphill, by a mean 1.6 to 1.9 eV a molecule (47% to 57% of the mean size). Their spread doesn't show this error, and how it's shared among the steps is unknown.", "A random 75 early fragments were searched again, about three times as hard and from another seed. In rev-vdW-DF2 that found a state over 0.1 eV lower (3% of a mean formation energy) in 6 of them, by at most 0.8 eV. The larger ones among them had had about 50 to 65 starts on PET-MAD, where later ones have 112."], "first_starts_that_became_something_else_on_PET-MAD": {"AlH* + Br*": 12, "Al* + Br* + H*": 9, "AlBr* + H*": 4}, "formation_energy_eV": {"reaction": "Al(solid) + HBr(g) → AlHBr*", "rev-vdW-DF2": -3.03, "r²SCAN+rVV10": -3.34, "optB88-vdW": -3.14, "RPBE": -2.68, "range": "0.66 eV, 22% of their mean size (0.31 eV without RPBE)", "signs": "agree"}, "in_rev-vdW-DF2": {"bonded": "Al to 4 W; H to 1 W", "bonds_to_the_slab_Å": {"Al1–W(s)": [2.6, 2.65, 3.04, 3.05], "H3–W(s)": [1.82]}, "own_bonds_Å": {"Al1–Br2": 2.26, "Al1–H3": 1.8}, "bader_charge_e": 0.13, "bader_charges_e": {"Al1": 1.48, "Br2": -0.76, "H3": -0.59}, "work_function_eV": {"clean": 5.02, "with_it": 5.36}, "d_band_centre_of_the_bonded_atoms_when_clean_eV": 0.0, "largest_move_of_a_slab_atom_Å": 0.08, "wavenumbers_cm-1": "20 35 81 130 203 300 475 1073 1565", "poses_and_their_eV_above_it_on_the_structures_mesh": [["Al to 4 W; H to 1 W", 0.0], ["Al to 3 W; H to 1 W", 0.15], ["Al to 3 W; Br to 3 W", 0.25], ["Al to 3 W; Br to 1 W; H to 1 W", 0.26]], "structure_Å": "Al1 0.00 0.00 2.09; Br2 0.16 0.23 4.34; H3 -1.05 -1.45 1.88; W(s) 1.84 -1.27 0.03; W(s) 0.94 1.34 0.01; W(s) -0.95 -1.33 0.06; W(s) -1.82 1.32 0.03"}, "doubts": ["Some of these results are doubtful; see the notes after them."], "notes_on_the_results": {"doubts": ["In DFT 1 of its 5 starts didn't stay whole, and the lowest of those became AlBr* + H*, so this minimum may be a high and short-lived one, whose energy is no guide to how strongly the face binds it."]}, "run_times": ["a search for a fragment's poses with the learned potential PET-MAD (67 atoms): 110 s on 16 vCPUs (AMD EPYC).", "relaxations with a learned potential, and not DFT (67 atoms): 14 s on one shared H100.", "rev-vdW-DF2 relaxation of a slab, 6 runs (64 to 67 atoms): 78 to 460 s each on 16 vCPUs (AMD EPYC, Intel Xeon).", "rev-vdW-DF2 single point on a slab, with a search for lower electronic states, 3 runs (64 to 67 atoms): 122 to 322 s each on 16 vCPUs (AMD EPYC, Intel Xeon).", "r²SCAN+rVV10 single point on a slab, with a search for lower electronic states, 2 runs (64 to 67 atoms): 151 to 165 s each on 16 vCPUs (AMD EPYC).", "optB88-vdW single point on a slab, with a search for lower electronic states, 2 runs (64 to 67 atoms): 45 to 104 s each on 16 vCPUs (AMD EPYC, Intel Xeon).", "RPBE single point on a slab, with a search for lower electronic states, 2 runs (64 to 67 atoms): 29 to 84 s each on 16 vCPUs (AMD EPYC, Intel Xeon).", "rev-vdW-DF2 force constants of an adsorbate by finite differences in the DFT code (67 atoms): 418 s on 16 vCPUs (AMD EPYC)."]}